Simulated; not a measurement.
{"material": "amorphous SiO₂/largely crystalline HfO₂ with an oxide layer of 75% Nb and 25% Th", "family": "dipole layers between amorphous silica and largely crystalline hafnia", "design": {"dopant": "Nb", "codopant": "Th", "share": 25}, "added_cations_1e14_per_cm2": {"Nb": 5.44, "Th": 1.81}, "method": "Learned potentials made this structure. NEP89 quenched the two films, and PET-MAD relaxed them, and then, with every mass set to 25 u, melted the middle of the stack at 5000 K, held it at 3200 K for 4.5 ps, cooled it to 1400 K in 9 ps and then to 100 K, and relaxed it. r²SCAN at 500 eV (PAW, Γ point, dipole correction) then relaxed it for up to 12 steps, towards 0.12 eV/Å. Atoms tagged 0 stayed where the potentials put them, and those tagged 2 moved as one body. The undoped stacks' and crystalline oxides' values were calculated beforehand in the DFT code, with the same PAW files. A threshold shift is the vacuum step of a blank, which is the same stack with a layer of HfO₂, less this stack's.", "check_against_measurements": "This method missed its check: for six elements, differences between mean shifts were 0.32 V off, where 0.25 was allowed and predicting no change gives 0.44. That supports a large change's direction, and not its size. The other quantities are unchecked. No measured shift was compared for Nb. No measured shift was compared for Th.", "limits": "There is no silicon channel, gate metal or fixed charge, and the layer was put at the interface by hand. The potentials have no explicit long-range electrostatics. PET-MAD's energies favour large dipoles more than r²SCAN's do, so it probably exaggerates differences between layers. The slab's free faces can set its gap. The melt's height is fixed by an assumed volume for each oxide, which the added thickness mostly repeats.", "note": "This is one small glass. Its step scatters from glass to glass by 0.6 to 1.2 V, depending on the layer, so only the mean of many is a prediction. A state's shares are as the DFT code divides it among the atoms, and another division would give other shares.", "zero_of_the_shifts": "The blank only adds HfO₂ to HfO₂, which should shift nothing, yet its vacuum step lies 0.26 ± 0.05 V from that of the stack with no layer, for an unknown cause. So the zero of these shifts is unsure by about that much, and those from the blank were mostly more negative than the measured ones. This layer's mean shift is negative from the blank and positive from the stack with no layer, so the calculation doesn't show which way it moves a threshold.", "threshold_shift_of_all_cells_V": {"mean": -0.131, "standard_error": 0.058, "cells": 126, "mean_from_the_stack_with_no_layer": 0.15}, "r2SCAN": {"vacuum_step_hafnia_less_silica_eV": -0.858, "slab_gap_eV": 2.942, "highest_filled_state_shares": {"Si": 0.0, "O": 0.96, "Hf": 0.04, "Th": 0.0, "Nb": 0.0}, "lowest_empty_state_shares": {"Si": 0.01, "O": 0.33, "Hf": 0.06, "Th": 0.02, "Nb": 0.58}, "threshold_shift_V": -1.544, "largest_force_left_eV_per_angstrom": 0.226, "dopants": {"Nb": {"effective_coordination_number": 4.62, "oxygen_bond_angstrom": 1.912, "share_of_its_oxygens_on_Si": 0.3, "share_of_its_oxygens_on_Hf": 0.44}, "Th": {"effective_coordination_number": 6.11, "oxygen_bond_angstrom": 2.338, "share_of_its_oxygens_on_Si": 0.23, "share_of_its_oxygens_on_Hf": 0.23}}, "Si_O_Si_bridges": 42, "oxygens_on_one_Si": 12, "O_O_bonds": 0}, "structure_from_the_learned_potentials": {"cell_angstrom": [10.5, 10.5, 30.0], "elements": "Si O O O O O Si Si Si O O Si O O O O Si O Si O O Si Si O O O Si O O Si O O Si Si O Si O Si O O Si Si Si O O O O O Si O O O O O O O O O Si O O O Si O Si O Si O O O Si O Hf Hf Hf O O O O O O O O O O O O Hf Hf Hf O O Hf Hf Hf O Hf Hf O Hf Hf O O O O O Hf O O O Hf Hf O Hf O O O Hf O Hf O O O O O O O O Hf O O O O O O Hf Hf Hf O Hf O O O O O O O O Th O O O Nb O O Nb O O O Nb O O Nb O O O O Nb Nb O Th", "tags": "111000101110100101011000000101000111100011001001010100101011011010010101222211222112211111121122212121211122111121112212211112222212212122211122111111111111111111111111111", "positions_angstrom": [[9.694, 6.782, 10.802], [9.024, 5.542, 10.007], [4.431, 10.123, 9.741], [1.648, 9.165, 5.752], [3.771, 7.743, 5.375], [7.476, 1.032, 6.016], [2.64, 2.393, 12.137], [8.667, 5.42, 8.429], [5.754, 5.754, 14.807], [2.218, 1.1, 12.935], [5.408, 3.822, 11.261], [5.131, 8.196, 6.162], [0.383, 8.975, 12.402], [7.151, 5.95, 8.309], [3.136, 3.356, 7.318], [8.546, 7.484, 11.785], [9.757, 3.975, 6.406], [7.398, 5.671, 14.739], [4.71, 3.02, 7.29], [3.549, 2.077, 10.823], [1.735, 4.465, 9.437], [0.182, 9.459, 6.368], [2.316, 7.725, 6.071], [6.136, 0.165, 8.038], [9.752, 8.157, 6.031], [8.655, 4.036, 7.595], [6.038, 0.501, 6.478], [2.006, 9.587, 10.404], [9.465, 2.635, 5.601], [1.654, 4.808, 11.031], [4.958, 1.707, 6.352], [1.26, 6.576, 5.652], [10.224, 6.617, 6.216], [3.525, 9.182, 10.65], [3.14, 5.282, 11.535], [5.077, 2.481, 10.395], [9.739, 5.227, 16.767], [5.891, 5.716, 7.32], [1.317, 1.88, 8.619], [0.708, 3.971, 7.123], [6.006, 10.425, 9.643], [4.357, 4.504, 12.31], [0.189, 0.71, 8.778], [9.818, 6.382, 7.788], [8.121, 10.088, 12.617], [0.458, 9.828, 7.944], [9.933, 0.17, 5.653], [6.182, 1.293, 10.556], [9.016, 1.282, 6.369], [1.374, 3.37, 11.754], [6.062, 6.858, 6.146], [10.314, 0.249, 10.292], [9.345, 1.273, 7.99], [4.539, 5.926, 8.211], [3.682, 7.657, 10.062], [2.402, 7.455, 7.681], [10.335, 8.055, 10.041], [9.585, 5.311, 5.478], [0.482, 9.346, 10.839], [10.077, 5.117, 14.135], [4.741, 8.423, 7.732], [6.236, 8.26, 12.873], [7.624, 3.256, 17.981], [5.104, 2.772, 8.834], [7.424, 8.757, 11.903], [5.697, 9.625, 5.655], [1.774, 3.389, 8.188], [0.536, 5.989, 11.502], [5.662, 4.224, 6.72], [5.183, 5.417, 13.327], [3.788, 7.325, 8.488], [6.919, 9.278, 10.407], [4.354, 4.449, 24.186], [7.854, 9.702, 24.204], [6.104, 1.785, 23.089], [7.854, 0.67, 22.811], [2.461, 4.589, 20.425], [1.25, 10.129, 19.64], [6.105, 8.407, 24.573], [4.355, 3.196, 22.601], [7.858, 8.451, 22.618], [5.16, 7.188, 15.188], [3.996, 9.404, 12.167], [6.102, 5.596, 24.618], [6.1, 0.35, 24.625], [1.664, 6.168, 15.451], [7.958, 10.148, 18.799], [9.762, 0.784, 19.377], [2.941, 6.195, 19.061], [6.254, 0.816, 19.373], [2.354, 7.308, 20.625], [4.354, 0.669, 22.804], [9.558, 6.03, 18.783], [0.738, 3.414, 20.517], [4.353, 9.703, 24.2], [0.853, 0.67, 22.804], [0.854, 4.45, 24.191], [8.186, 9.196, 17.011], [4.356, 8.448, 22.617], [7.837, 8.687, 20.526], [7.852, 4.449, 24.189], [0.862, 2.16, 18.837], [2.604, 0.353, 24.622], [2.467, 7.951, 17.661], [9.537, 7.195, 20.858], [7.916, 7.498, 18.588], [2.605, 7.039, 23.098], [9.6, 3.157, 24.564], [4.69, 7.33, 18.365], [6.088, 2.685, 17.82], [4.147, 3.407, 20.567], [0.656, 8.447, 20.556], [9.607, 8.409, 24.574], [6.241, 6.338, 19.092], [10.088, 10.357, 17.434], [10.29, 0.865, 14.241], [7.854, 5.924, 22.806], [9.603, 1.788, 23.093], [8.32, 3.17, 16.539], [9.605, 7.04, 23.099], [2.606, 5.598, 24.619], [4.775, 4.999, 19.445], [9.529, 9.792, 20.746], [0.057, 7.885, 18.619], [1.077, 5.551, 18.396], [2.605, 3.157, 24.556], [0.849, 3.197, 22.607], [9.605, 0.352, 24.625], [2.604, 1.786, 23.087], [7.853, 3.197, 22.604], [6.36, 9.969, 20.737], [9.604, 5.597, 24.619], [0.855, 5.922, 22.805], [2.322, 10.487, 17.193], [0.854, 8.448, 22.617], [4.275, 9.045, 17.21], [0.854, 9.704, 24.2], [6.104, 7.04, 23.097], [6.103, 3.155, 24.558], [2.562, 0.975, 19.021], [5.774, 2.155, 20.737], [9.808, 4.625, 20.085], [4.355, 5.922, 22.8], [2.604, 8.41, 24.571], [9.911, 1.924, 20.995], [6.443, 7.084, 20.844], [5.437, 4.632, 15.924], [7.93, 0.095, 15.505], [0.587, 7.423, 13.948], [8.242, 2.805, 13.927], [8.158, 2.106, 18.978], [9.719, 8.101, 16.124], [8.547, 0.875, 13.984], [2.655, 1.939, 20.91], [3.726, 2.622, 18.686], [4.401, 8.415, 13.757], [3.615, 3.297, 13.122], [3.861, 2.163, 15.898], [3.084, 4.772, 17.271], [8.707, 4.354, 15.02], [4.471, 0.01, 18.648], [7.599, 4.824, 18.511], [1.16, 4.818, 16.537], [6.226, 9.095, 16.956], [4.026, 9.627, 15.152], [2.864, 7.472, 13.518], [1.315, 9.161, 15.249], [0.842, 8.922, 17.104], [4.424, 3.417, 17.017], [1.164, 3.122, 15.799], [1.971, 0.989, 15.085]]}, "structure_after_r2SCAN": {"cell_angstrom": [10.5, 10.5, 30.0], "elements": "Si O O O O O Si Si Si O O Si O O O O Si O Si O O Si Si O O O Si O O Si O O Si Si O Si O Si O O Si Si Si O O O O O Si O O O O O O O O O Si O O O Si O Si O Si O O O Si O Hf Hf Hf O O O O O O O O O O O O Hf Hf Hf O O Hf Hf Hf O Hf Hf O Hf Hf O O O O O Hf O O O Hf Hf O Hf O O O Hf O Hf O O O O O O O O Hf O O O O O O Hf Hf Hf O Hf O O O O O O O O Th O O O Nb O O Nb O O O Nb O O Nb O O O O Nb Nb O Th", "tags": "111000101110100101011000000101000111100011001001010100101011011010010101222211222112211111121122212121211122111121112212211112222212212122211122111111111111111111111111111", "positions_angstrom": [[9.748, 6.737, 10.744], [9.062, 5.487, 9.986], [4.474, 10.052, 9.832], [1.648, 9.165, 5.752], [3.771, 7.743, 5.375], [7.476, 1.032, 6.016], [2.63, 2.32, 12.096], [8.667, 5.42, 8.429], [5.748, 5.409, 14.894], [2.126, 0.992, 12.769], [5.461, 3.747, 11.302], [5.131, 8.196, 6.162], [0.433, 8.794, 12.393], [7.151, 5.95, 8.309], [3.136, 3.356, 7.318], [8.589, 7.374, 11.736], [9.757, 3.975, 6.406], [7.377, 5.343, 14.806], [4.71, 3.02, 7.29], [3.58, 2.043, 10.798], [1.758, 4.474, 9.402], [0.182, 9.459, 6.368], [2.316, 7.725, 6.071], [6.136, 0.165, 8.038], [9.752, 8.157, 6.031], [8.655, 4.036, 7.595], [6.038, 0.501, 6.478], [2.03, 9.553, 10.413], [9.465, 2.635, 5.601], [1.702, 4.75, 10.993], [4.958, 1.707, 6.352], [1.26, 6.576, 5.652], [10.224, 6.617, 6.216], [3.528, 9.112, 10.701], [3.196, 5.19, 11.48], [5.113, 2.436, 10.39], [9.777, 4.582, 16.546], [5.891, 5.716, 7.32], [1.317, 1.88, 8.619], [0.708, 3.971, 7.123], [6.037, 10.37, 9.642], [4.364, 4.406, 12.314], [0.189, 0.71, 8.778], [9.818, 6.382, 7.788], [8.07, 9.891, 12.61], [0.458, 9.828, 7.944], [9.933, 0.17, 5.653], [6.215, 1.246, 10.532], [9.016, 1.282, 6.369], [1.39, 3.325, 11.699], [6.062, 6.858, 6.146], [10.341, 0.199, 10.29], [9.345, 1.273, 7.99], [4.539, 5.926, 8.211], [3.683, 7.606, 10.068], [2.402, 7.455, 7.681], [10.372, 8.019, 10.001], [9.585, 5.311, 5.478], [0.508, 9.291, 10.859], [9.924, 4.631, 13.898], [4.741, 8.423, 7.732], [6.234, 7.966, 12.727], [7.69, 2.44, 17.693], [5.104, 2.772, 8.834], [7.423, 8.595, 11.835], [5.697, 9.625, 5.655], [1.774, 3.389, 8.188], [0.582, 5.926, 11.444], [5.662, 4.224, 6.72], [5.119, 5.37, 13.37], [3.788, 7.325, 8.488], [6.952, 9.186, 10.352], [4.387, 3.586, 23.978], [7.887, 8.839, 23.996], [6.136, 0.922, 22.881], [7.887, -0.193, 22.603], [2.507, 3.764, 20.167], [1.209, 9.278, 19.256], [6.138, 7.545, 24.365], [4.388, 2.334, 22.393], [7.89, 7.588, 22.41], [5.208, 6.86, 15.378], [3.94, 9.202, 12.255], [6.134, 4.734, 24.41], [6.133, -0.512, 24.417], [1.645, 5.538, 15.148], [8.116, 9.285, 18.765], [9.772, 0.008, 19.253], [2.994, 5.382, 18.903], [6.233, -0.231, 19.027], [2.371, 6.504, 20.433], [4.387, -0.194, 22.596], [9.579, 5.274, 18.573], [0.762, 2.627, 20.334], [4.386, 8.841, 23.993], [0.886, -0.192, 22.596], [0.886, 3.588, 23.983], [8.284, 8.562, 16.866], [4.389, 7.586, 22.409], [7.896, 7.846, 20.345], [7.885, 3.586, 23.981], [0.841, 1.392, 18.704], [2.636, -0.509, 24.414], [2.5, 7.346, 17.5], [9.586, 6.368, 20.613], [7.897, 6.708, 18.337], [2.638, 6.176, 22.89], [9.633, 2.294, 24.356], [4.757, 6.507, 18.155], [6.128, 1.987, 17.429], [4.222, 2.535, 20.338], [0.67, 7.653, 20.348], [9.64, 7.547, 24.366], [6.298, 5.489, 18.884], [10.004, 9.719, 17.222], [10.197, 0.517, 14.304], [7.887, 5.062, 22.598], [9.636, 0.925, 22.885], [8.465, 2.422, 16.277], [9.638, 6.178, 22.891], [2.638, 4.735, 24.411], [4.832, 4.156, 19.251], [9.61, 8.977, 20.664], [-0.006, 7.204, 18.377], [1.107, 4.926, 18.178], [2.638, 2.295, 24.348], [0.882, 2.334, 22.399], [9.638, -0.51, 24.418], [2.637, 0.924, 22.879], [7.886, 2.335, 22.396], [6.313, 9.021, 20.462], [9.636, 4.735, 24.411], [0.888, 5.059, 22.597], [2.185, 9.991, 16.964], [0.887, 7.585, 22.409], [4.389, 8.218, 17.016], [0.887, 8.841, 23.992], [6.137, 6.177, 22.889], [6.135, 2.293, 24.35], [2.568, 0.213, 18.843], [5.732, 1.224, 20.349], [9.88, 3.856, 19.847], [4.388, 5.06, 22.592], [2.637, 7.547, 24.363], [9.875, 1.171, 20.818], [6.514, 6.197, 20.644], [5.4, 4.145, 15.818], [7.835, -0.518, 15.449], [0.512, 7.005, 13.864], [8.054, 2.433, 13.797], [8.147, 1.233, 18.655], [9.759, 7.497, 15.888], [8.449, 0.546, 14.085], [2.681, 1.129, 20.709], [3.706, 1.855, 18.382], [4.424, 7.95, 13.638], [3.599, 3.206, 13.1], [3.932, 1.564, 15.547], [3.099, 4.112, 17.075], [8.645, 3.919, 14.91], [4.296, -0.866, 18.545], [7.673, 4.001, 18.266], [1.24, 4.209, 16.311], [6.268, 8.834, 17.207], [4.071, 9.1, 15.067], [2.875, 7.074, 13.402], [1.36, 8.594, 15.143], [0.903, 8.354, 17.029], [4.452, 2.714, 16.787], [1.243, 2.519, 15.619], [1.98, 0.379, 14.862]]}, "run_times": ["melt and quench of 2 cells with the learned potential PET-MAD, 64 runs (171 atoms): 2,318 to 5,538 s each on 4 vCPUs (AMD EPYC, Intel Xeon).", "r²SCAN relaxation, 128 runs (171 atoms): 137 to 704 s each on 16 vCPUs (AMD EPYC, Intel Xeon).", "HSE06 single point, 4 runs (171 atoms): 494 to 1,164 s each on 16 vCPUs (AMD EPYC, Intel Xeon)."]}